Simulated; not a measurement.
{"film": "W", "face": "W(110)", "precursor": "WH2Cp2", "co_reactants": ["H2"], "abbreviations": {"CpH": "cyclopentadiene, C5H6", "Cp": "cyclopentadienyl, C5H5"}, "about": "A calculated cycle of thermal atomic layer deposition (ALD), in growth on one face of the film itself, so it says nothing of nucleation on another material. Its values are calculated, and use a measurement only where they say so. The precursor and the process may never have been tried, and volatility wasn't calculated. * marks an adsorbed species, (g) a gas and (s) a solid. Formulas show which atoms are joined, and no multiple bonds.", "caveat": "In rev-vdW-DF2's tests of this slab with Cl, CO and an adatom, a finer k-mesh than the energies' moved an energy of adsorption by up to 0.04 eV (2.1%), a wider cell (where the site was the same) by 0.010 eV (0.5%), and more held layers by 0.02 eV (0.8%), where the percentages are of those energies' mean size.", "series": ["Thermal ALD on W(110) with H2, in which the metal's precursor changes", "Thermal ALD on W(110) from WH2Cp2, in which the co-reactant changes", "Thermal ALD from WH2Cp2 and H2, in which the film or its face changes"], "conditions": "WH2Cp2 at 10 Pa for 2 s, then H2 at 100 Pa for 10 s, each followed by 5 s in vacuum.", "method": {"slab": "The slab was cut from the crystal at rev-vdW-DF2's lattice (a = 3.172 Å), and is 6.7 Å thick, with its lowest 50% of atoms held.", "dft": "Plane-wave PAW DFT in our DFT code. Each adsorbed fragment and each step was calculated alone on a slab about 11 to 14 Å wide. Learned potentials proposed poses and paths, and rev-vdW-DF2 gave the structures and the adsorbates' harmonic vibrations. r²SCAN+rVV10, optB88-vdW and RPBE are single points on those. optB88-vdW is close kin to rev-vdW-DF2, so their agreement shows little. RPBE has no dispersion, and can leave a molecule unbound on those structures, which acts as a false barrier to its landing, so its kinetics means little for bulky precursors.", "network": "The steps were listed by rule: the loss of each ligand, the scissions of small fragments, chosen transfers of H and of ligands, and the ways to volatile products. A step outside that list may be faster. A metal complex or silane that any of our cycles doses is taken only in the pose in which it lands, even where a step makes it on the face. Some have a form that is lower by 0.2 to about 2 eV, so such a step can be far too slow. A larger ligand breaks down only by the one or two routes that a rough search with the learned potential PET-MAD found easiest, and takes H in one order. That choice matters: for one Ru precursor, adding other cycles' carbon fragments cut the growth 7 to 600 times, and the precursor's own deposition thousands of times.", "rates": "Harmonic transition-state theory, on the adsorbates' own modes less a saddle's lowest, with those under 50 cm⁻¹ raised to that, and ideal gases with their full entropy. There's no tunnelling, and equivalent paths count once. Diffusion and a molecule's landing in its adsorbed state are assumed to have no barrier. An atom joins or leaves a solid, with no barrier, as a bare adatom. On a flat face a lone one usually lies well above the solid, so the last ligand may leave more easily at a real step or island. A metal atom can also do so with one of the face's O, as at a kink, and in a further run with one halogen. Either can give etching, which may or may not be real. Where DFT's layers of a compound film's own elements, or of Al or Zn, gather into islands, atoms also pass straight between those and the solids, which can speed etching as well as growth, though a step's values are a lone adatom's. Other atoms first have to leave theirs.", "simulation": "Our own mean-field rate equations, with 15 sites a nm² and nothing fitted to measurements, ran from the clean face for up to 100 cycles. Residues can go on building up for thousands, so even a growth that isn't marked as still changing may later fall, or stop. By-products never return, one with a metal, Si or B but no C or H leaves no faster than its vapour pressure in that functional allows (where it isn't also a reactant, and the calculated solids and 100 Pa of O2 can make it up; RPBE's is often many powers of ten above the others', and can give false etching), and the face keeps its structure. In a cycle, residues stay on top and block the face, and a solid that their chemical potentials favour is only noted. The precursor was also run by itself, on the steps that all its cycles on this face share, and once more with its metal's carbides, nitrides, oxides and phosphides free to grow and one atomic layer of the film within reach. Any carbon of its own can also become graphite, with no barrier, in a third such run, and in no other. In those three its own O, and its N except on a nitride, are crowded as its other fragments are. No other solid has a surface of its own, so the model can miss the growth of an oxide that ends a real window. The cycles ended sooner only where they repeated exactly, or were very slow to integrate. Any others are marked as still changing if their deposit varied by over 5% plus 0.005 atoms a nm² in the last 30, unless they swing. A swing's mean can depend on the time steps. Bare foreign adatoms that are under 1e-20 a site name no solid, unless the face also holds islands of them, or bare carbon chains.", "crowding": "A fragment's binding weakens as in DFT's layers of it, or of one with the same two or more atoms other than H, and steeply beyond the densest, which a small cell can make too sharp for a large ligand. Any other, and NH3, is raised by the layer's spreading pressure times its van der Waals footprint, and if it's volatile by at most its binding. Any attraction in DFT's layers is left out, unless single atoms gather into islands. A gas with a calculated vapour pressure counts as volatile above 1e-4 Pa, a sharp switch that can itself start or stop the growth. Only this cycle's own layers lend their curves, so another cycle on this face may crowd the same fragment differently. A molecule that may lie on top of the layer takes almost no room, so one that evaporates slowly can pile up past a layer. A metal complex's saddle is raised as its reactants are, and any other by the mean of its two sides. There are no hydrogen bonds between unlike species, so NH3 and H2O are hindered too much. In 5678 of our rev-vdW-DF2 calculations of a fragment or a saddle in a layer of another, made after this rule was chosen, the mean rise was 0.52 eV, and 0.80 eV by this rule, whose mean error was 0.50 eV (77% of the rises' mean size). 40% of those layers were of O, CO, Cl or F, and 75% on pure metals. A full layer can jam, since a step's products need their whole size in it, which can give a false lack of growth. Growth can be very sensitive to those sizes: making one residue 7% smaller cut one cycle's a hundredfold, and giving fragments that differ only in H their own sizes, in place of one, moved some onsets by over 200 K, in several functionals alike. The model also assumes that H crowds only H, that bare metal atoms crowd only each other, that a co-reactant's own O, N, halogen, Si, B, Al or Zn species crowd only each other (but for O beside a halide or oxide precursor), and that all the rest crowd each other. In DFT's layers those groups do crowd each other. The assumption stands in for a real layer's defects and for reactions on top of it, so the groups' amounts can add up to more than a real face holds. One further run has a single group. Where a layer was calculated in two cells, and its lone fragment binds more strongly in the wider one than in the narrower, that gain is left out, as is any smaller repulsion."}, "checks_against_measurements": ["This model missed our pass mark against published processes (70% of each outcome right, and temperatures within 50 K, better than guessing their median and 75% in order). So did an earlier version, whose cases guided its changes. It ran at its own doses, on flat faces, and is fitted to no case, but wasn't built blind to any. Growth counted, self-limited or not, at any temperature that the paper tried, unless one foreign solid stayed favoured. The figures are rev-vdW-DF2's. Its new cases are too few for a pass. Of 6 processes that grew the metal, it grew it in 3, but all of those are just old cases with one more dose. In 6 that grew an oxide or a nitride, it grew no metal, but nothing else either. For 7 precursors, its temperatures of decomposition were a mean 219 K from the published ones (42% of the absolute temperature; +162 K with its sign), or 120 K (23%; +40 K) if their carbon can become graphite, against 85 K for guessing their median. Many of the published ones are only upper bounds, and one is disputed. On the old cases, which are no test of the changes, it grew the metal in 19 of the 24 that did (RPBE in 4, and rev-vdW-DF2 in 2 if every adsorbate crowds every other), and wrongly in 3 of the 11 that didn't. It was off by 78 K (16%; +58 K) in 18 lowest reported temperatures of growth, against 47 K for guessing, and by 267 K (50%; +255 K) in 8 of decomposition, or 126 K (24%; +37 K) with graphite, against 86 K. Temperatures outside 50 to 650 °C count as those ends, and without graphite 9 of the 15 precursors didn't decompose below 650 °C. Most of the processes that grew the metal burn the ligands of Ru, Rh or Ir, and none confirms the model's growth from a chloride, or of a silicide or an aluminide.", "The model also missed our pass mark on published processes for Co, Cu, Ni, Pt, W and four nitrides, with no silicide or aluminide among them. They were listed beforehand, but the model was then changed after runs on closely related cycles, and a few weren't calculated. In rev-vdW-DF2 it grew the metal in 13 of 15 that did (7 if every adsorbate crowds every other, and 4 in RPBE), though two of those were only a Cu precursor's own decomposition. The count stayed at 13 until more of nitrogen's steps were added, which made it 14, but that came after these results had been seen, so the gain is no test. It grew the metal in just 2 of 12 more that had been set aside as poorer tests. It grew a conducting nitride in 2 of 10 that did, and only from 450 °C. Of 28 that gave an oxide, another nitride or nothing, it wrongly grew the conductor in 11 (4 with that crowding), and nothing in 14. With O₂ or O₃ as the only co-reactant, all 12 processes of Co, Cu, Ni and W really gave oxides, but it gave the metal in 7. It was off by a mean 122 K (23% of the absolute temperature; +89 K with its sign) in 11 lowest reported temperatures of growth, most of all on the nitrides, against 79 K for guessing their median. In 11 temperatures of decomposition, many only bounds and none on Cu or Ni, it was off by 264 K (51%; +264 K), or 135 K (26%; +84 K) with graphite, against 66 K. Those figures count as 650 °C the 2 that didn't grow below that, and the 7 that didn't decompose (1 with graphite).", "Against the tabulated enthalpies of 26 whole reactions of 12 precursors (halides, carbonyls and RuO₄), for each molecule of precursor, the mean absolute error was 1.57 eV (47% of the mean size) in rev-vdW-DF2, 1.59 (47%) in r²SCAN+rVV10, 1.94 (57%) in optB88-vdW and 1.76 (52%) in RPBE. Every one was too far uphill in every method, so the methods' spread doesn't show this error. VASP repeated three of them in all but RPBE, and was a further 0.05 to 0.36 eV uphill (2% to 13% of the error). In rev-vdW-DF2, 93 differences between them of over 0.3 eV (5.1 on average) were 15% off, and 95% had the right sign. So rev-vdW-DF2 missed our pass mark (0.5 eV and 15%). For 3 that burn two precursors' ligands, the mean absolute error was 5.53 eV (8.9% of the mean size) in rev-vdW-DF2, 4.46 (7.1%) in r²SCAN+rVV10, 5.67 (9.1%) in optB88-vdW and 4.88 (7.8%) in RPBE. So rev-vdW-DF2 missed our pass mark (the same).", "Against 15 barriers of small molecules on Ru, Rh, Ir and NiAl, derived from measurements (three are those of functionals that match molecular beams, one of them RPBE), the mean absolute error was 0.41 eV (46% of the mean size) in rev-vdW-DF2, 0.50 (55%) in r²SCAN+rVV10, 0.35 (39%) in optB88-vdW and 0.16 (18%) in RPBE. On average rev-vdW-DF2 put the 7 from the gas 0.56 eV (77%) too low, the 5 splittings on the surface 0.29 eV (31%) too low and the 3 recombinations 0.28 eV (22%) too high. In rev-vdW-DF2, 29 differences between them of over 0.2 eV (0.87 on average) were 58% off, and 86% had the right sign. So rev-vdW-DF2 missed our pass mark (0.2 eV and 25%, with differences under 50% off and 85% right in sign). RPBE met it. Trends between faces are barely tested. No measured case had a halogen, a precursor or a large ligand, or was on Mo or a silicide.", "Against 9 binding energies of H, O and small molecules on Ru, Rh and Ir, derived from measurements, the mean absolute error was 0.33 eV (29% of the mean size) in rev-vdW-DF2, 0.49 (43%) in r²SCAN+rVV10, 0.33 (29%) in optB88-vdW and 0.29 (25%) in RPBE. In rev-vdW-DF2, all of them were too strong. RPBE's error is mostly that of NH₃ and two alkanes, which it binds too weakly or not at all. In rev-vdW-DF2, 7 differences between them of over 0.2 eV (0.61 on average) were 25% off, and 100% had the right sign. So rev-vdW-DF2 missed our pass mark (0.2 eV and 25%, with differences under 50% off and 85% right in sign). Trends between faces are barely tested. No measured case had a halogen, a precursor or a large ligand, or was on Mo or a compound."], "this_network": {"fragments": 49, "steps": {"with a saddle": 67, "with no saddle on their lowest proposed path": 2, "with an estimated top": 1, "left out for want of a value": 2}, "layers": 8, "left_out": ["WH* + H* → W* + H2*", "WH2* + H* → WH* + H2*"]}, "how_steps_are_given": "Each functional's list is the reaction energy and the barrier (electronic, in eV), and log10 of the rate constant per second at 200, 300 and 400 °C. All are for the bare face, and count from reactants that lie apart, so crowding changes them. A rate is the constant times each reactant's coverage, and a landing's is for one site at its dose's pressure. The bonds and the prefactor are rev-vdW-DF2's, and the prefactor goes with the electronic barrier at 300 °C. The lists of fastest steps rank only scissions, chosen transfers and desorption, and not additions or most other reverse steps, which may be faster.", "cycle": {"simulation": "rev-vdW-DF2's at 400 °C", "outcome": "no growth of W, with solid WC favoured", "route": "A closed route for one unit of film, which doesn't run at any useful rate. It's pieced together from the commonest steps in any of that simulation's cycles, with a preference for taking up a co-reactant and for ordinary by-products.", "net": {"reaction": "WH2Cp2(g) + 4 H2(g) → W(s) + 5 C2H4(g)", "electronic energy, and free energy at 200, 300 and 400 °C with each gas at 1 bar, in eV": {"rev-vdW-DF2": [-0.4, -0.62, -0.79, -0.95], "r²SCAN+rVV10": [-0.53, -0.75, -0.92, -1.08], "optB88-vdW": [-0.57, -0.79, -0.96, -1.12], "RPBE": [-1.38, -1.59, -1.77, -1.93]}, "agreement": "The functionals agree on the sign at 300 °C, where they differ by up to 0.98 eV, or 88% of its mean size.", "by_other_methods": {"about": "Enthalpy at 298 K, partly from measurement. The gases and the solid's free atoms are in each method, in Gaussians, with rev-vdW-DF2's vibrations. The atoms condense by their elements' measured enthalpies of sublimation (CRC Handbook, 2000), and a compound forms from its elements in rev-vdW-DF2. It has no spin–orbit coupling, whose lowering of a heavy atom would put deposition further downhill. No rate or simulation uses it. Against the tabulated enthalpies of 12 reductions of gaseous halides and oxides by H₂, the mean absolute error was 0.46 eV (20% of the mean size) in ωB97M-V, 0.55 (23%) in ωB97M(2) and 0.35 (15%) in CCSD(T). So ωB97M-V missed our pass mark (0.5 eV and 15%). On the 26 reactions by which the slabs' methods were checked, the mean absolute error was 0.72 eV (21% of the mean size) in ωB97M-V, 0.85 (25%) in ωB97M(2) and 0.32 (9.4%) in CCSD(T). On the 3 that burn ligands, the mean absolute error was 1.68 eV (2.7% of the mean size) in ωB97M-V, 1.68 (2.7%) in ωB97M(2) and 0.32 (2.1%) in CCSD(T) (on the 1 that gave a value). No scored case had Rh or Ir.", "enthalpy_at_25_°C_eV": {"CCSD(T)": -0.16, "ωB97M-V": -0.44, "ωB97M(2)": 0.53}}}, "doses": [{"dose": "WH2Cp2", "sum": "WH2Cp2(g) → W(s) + 2 CHCCHCHC* + 3 H2(g)", "steps": [{"step": "WH2Cp2(g) → WH2Cp2*", "rev-vdW-DF2": [-5.02, 0.0, 3.7, 3.6, 3.6], "r²SCAN+rVV10": [-5.53, 0.0, 3.7, 3.6, 3.6], "optB88-vdW": [-4.8, 0.0, 3.7, 3.6, 3.6], "RPBE": [-2.82, 0.0, 3.7, 3.6, 3.6]}, {"step": "WH2Cp2* → WHCp2* + H*", "rev-vdW-DF2": [-0.16, 0.25, 11.5, 11.9, 12.2], "r²SCAN+rVV10": [-0.29, 0.2, 12.0, 12.3, 12.5], "optB88-vdW": [-0.1, 0.3, 11.0, 11.5, 11.8], "RPBE": [-0.23, 0.23, 11.7, 12.1, 12.3], "bonds_at_the_saddle": "W–H 2.35 Å", "log10_prefactor": 14.1}, {"step": "WHCp2* → WCp2* + H*", "rev-vdW-DF2": [-0.19, 0.14, 12.1, 12.2, 12.4], "r²SCAN+rVV10": [-0.31, 0.14, 12.1, 12.3, 12.4], "optB88-vdW": [-0.13, 0.18, 11.6, 11.9, 12.0], "RPBE": [-0.13, 0.25, 11.0, 11.3, 11.6], "bonds_at_the_saddle": "W–H 2.36 Å", "log10_prefactor": 13.5}, {"step": "WCp2* → W(cyclo[CCHCHCHCH])(Cp)* + H*", "rev-vdW-DF2": [-0.73, 0.35, 10.6, 11.0, 11.3], "r²SCAN+rVV10": [-0.8, 0.35, 10.6, 11.0, 11.3], "optB88-vdW": [-0.79, 0.42, 9.8, 10.4, 10.8], "RPBE": [-0.84, 0.43, 9.7, 10.3, 10.7], "bonds_at_the_saddle": "C–H 1.53 Å", "log10_prefactor": 14.1}, {"step": "W(cyclo[CCHCHCHCH])(Cp)* → W(Cp)* + cyclo[CCHCHCHCH]*", "rev-vdW-DF2": [0.56, 0.95, 3.0, 4.7, 6.0], "r²SCAN+rVV10": [0.37, 1.03, 2.1, 4.0, 5.3], "optB88-vdW": [0.55, 0.93, 3.2, 4.9, 6.1], "RPBE": [0.27, 0.86, 3.9, 5.5, 6.6], "bonds_at_the_saddle": "W–C 3.32 Å", "log10_prefactor": 13.1}, {"step": "W(Cp)* → W* + (Cp)*", "note": "Its lowest proposed path only rose, with no saddle, so the barrier is a lower bound for that path.", "rev-vdW-DF2": [-0.06, 0.13, 11.3, 11.3, 11.3], "r²SCAN+rVV10": [-0.09, 0.14, 11.2, 11.2, 11.2], "optB88-vdW": [0.12, 0.33, 9.1, 9.5, 9.8], "RPBE": [0.57, 0.87, 3.4, 4.8, 5.8], "log10_prefactor": 12.4}, {"step": "(Cp)* → CHCHCHCHCH*", "rev-vdW-DF2": [-0.74, 0.48, 8.3, 9.1, 9.6], "r²SCAN+rVV10": [-0.9, 0.47, 8.3, 9.1, 9.6], "optB88-vdW": [-0.66, 0.5, 8.0, 8.9, 9.5], "RPBE": [-0.61, 0.5, 8.0, 8.8, 9.4], "bonds_at_the_saddle": "C–C 1.98 Å", "log10_prefactor": 13.2}, {"step": "cyclo[CCHCHCHCH]* → CHCHCHCHC*", "rev-vdW-DF2": [-1.03, 0.41, 9.3, 10.0, 10.5], "r²SCAN+rVV10": [-1.13, 0.45, 8.9, 9.7, 10.2], "optB88-vdW": [-1.03, 0.42, 9.2, 9.9, 10.4], "RPBE": [-1.02, 0.42, 9.2, 9.9, 10.4], "bonds_at_the_saddle": "C–C 1.94 Å", "log10_prefactor": 13.6}, {"step": "CHCHCHCHCH* → CHCHCHCHC* + H*", "rev-vdW-DF2": [-0.57, 0.38, 9.8, 10.5, 10.9], "r²SCAN+rVV10": [-0.68, 0.43, 9.3, 10.1, 10.6], "optB88-vdW": [-0.63, 0.35, 10.2, 10.8, 11.2], "RPBE": [-0.68, 0.33, 10.4, 10.9, 11.3], "bonds_at_the_saddle": "C–H 1.54 Å", "log10_prefactor": 13.8}, {"step": "CHCHCHCHC* → CHCCHCHC* + H*", "times": "2", "rev-vdW-DF2": [-0.84, 0.3, 10.7, 11.1, 11.3], "r²SCAN+rVV10": [-1.01, 0.26, 11.1, 11.4, 11.6], "optB88-vdW": [-0.77, 0.37, 9.9, 10.4, 10.8], "RPBE": [-0.81, 0.38, 9.8, 10.3, 10.7], "bonds_at_the_saddle": "C–H 1.42 Å", "log10_prefactor": 13.7}, {"step": "2 H* → H2*", "times": "3", "rev-vdW-DF2": [1.03, 1.07, 2.5, 4.6, 6.0], "r²SCAN+rVV10": [1.21, 1.23, 0.6, 3.0, 4.8], "optB88-vdW": [1.0, 1.05, 2.8, 4.7, 6.1], "RPBE": [1.01, 1.06, 2.7, 4.7, 6.1], "bonds_at_the_saddle": "H–H 1.05 Å", "log10_prefactor": 14.0}, {"step": "H2* → H2(g)", "times": "3", "rev-vdW-DF2": [0.43, 0.43, 10.3, 11.0, 11.5], "r²SCAN+rVV10": [0.58, 0.58, 8.8, 9.7, 10.4], "optB88-vdW": [0.37, 0.37, 11.0, 11.5, 11.9], "RPBE": [0.25, 0.25, 12.2, 12.6, 12.8], "log10_prefactor": 14.8}, {"step": "W* → W(s)", "reaction_energy_eV": {"rev-vdW-DF2": -1.3, "r²SCAN+rVV10": -1.36, "optB88-vdW": -1.22, "RPBE": -1.2}}]}, {"dose": "H2", "sum": "2 CHCCHCHC* + 7 H2(g) → 5 C2H4(g)", "steps": [{"step": "CHCCHCHC* → CCHCHC* + CH*", "times": "2", "rev-vdW-DF2": [-0.34, 0.93, 4.2, 5.8, 7.0], "r²SCAN+rVV10": [-0.53, 0.94, 4.1, 5.8, 6.9], "optB88-vdW": [-0.33, 0.95, 4.0, 5.7, 6.9], "RPBE": [-0.42, 0.95, 4.0, 5.7, 6.9], "bonds_at_the_saddle": "C–C 2.03 Å", "log10_prefactor": 14.0}, {"step": "CCHCHC* → CCHCC* + H*", "times": "2", "rev-vdW-DF2": [-0.03, 0.98, 3.6, 5.2, 6.4], "r²SCAN+rVV10": [-0.11, 1.03, 3.1, 4.8, 6.0], "optB88-vdW": [0.05, 1.07, 2.7, 4.5, 5.7], "RPBE": [0.05, 1.08, 2.6, 4.4, 5.6], "bonds_at_the_saddle": "C–H 1.41 Å", "log10_prefactor": 13.9}, {"step": "CCHCC* → CHC* + C2*", "times": "2", "rev-vdW-DF2": [-1.31, 0.26, 10.4, 10.8, 11.1], "r²SCAN+rVV10": [-1.62, 0.16, 11.5, 11.7, 11.9], "optB88-vdW": [-1.29, 0.31, 9.8, 10.4, 10.7], "RPBE": [-1.33, 0.33, 9.7, 10.2, 10.6], "bonds_at_the_saddle": "C–C 1.80 Å", "log10_prefactor": 13.1}, {"step": "H2(g) → H2*", "times": "7", "rev-vdW-DF2": [-0.43, 0.0, 5.8, 5.7, 5.7], "r²SCAN+rVV10": [-0.58, 0.0, 5.8, 5.7, 5.7], "optB88-vdW": [-0.37, 0.0, 5.8, 5.7, 5.7], "RPBE": [-0.25, 0.0, 5.8, 5.7, 5.7]}, {"step": "H2* → 2 H*", "times": "7", "rev-vdW-DF2": [-1.03, 0.04, 13.0, 13.1, 13.0], "r²SCAN+rVV10": [-1.21, 0.02, 13.0, 13.1, 13.1], "optB88-vdW": [-1.0, 0.06, 12.9, 12.9, 12.9], "RPBE": [-1.01, 0.05, 13.0, 13.0, 13.0], "bonds_at_the_saddle": "H–H 1.05 Å", "log10_prefactor": 13.4}, {"step": "C2* + H* → CHC*", "times": "2", "rev-vdW-DF2": [0.15, 1.16, 1.2, 3.4, 4.9], "r²SCAN+rVV10": [0.28, 1.31, -0.4, 2.0, 3.7], "optB88-vdW": [0.13, 1.17, 1.1, 3.3, 4.8], "RPBE": [0.12, 1.2, 0.8, 3.0, 4.6], "bonds_at_the_saddle": "C–H 1.61 Å", "log10_prefactor": 13.6}, {"step": "CHC* + H* → C2H2*", "times": "4", "rev-vdW-DF2": [0.01, 1.15, 1.4, 3.6, 5.1], "r²SCAN+rVV10": [0.11, 1.32, -0.4, 2.1, 3.8], "optB88-vdW": [-0.02, 1.16, 1.4, 3.5, 5.0], "RPBE": [-0.02, 1.19, 1.0, 3.2, 4.8], "bonds_at_the_saddle": "C–H 1.66 Å", "log10_prefactor": 13.7}, {"step": "2 CH* → C2H2*", "rev-vdW-DF2": [0.2, 1.28, -1.0, 1.4, 3.1], "r²SCAN+rVV10": [0.34, 1.43, -2.7, 0.0, 1.9], "optB88-vdW": [0.21, 1.29, -1.2, 1.3, 3.0], "RPBE": [0.24, 1.33, -1.6, 0.9, 2.7], "bonds_at_the_saddle": "C–C 1.97 Å", "log10_prefactor": 12.6}, {"step": "C2H2* + H* → CH2CH*", "times": "5", "rev-vdW-DF2": [1.31, 1.4, -2.4, 0.3, 2.2], "r²SCAN+rVV10": [1.52, 1.56, -4.1, -1.1, 1.0], "optB88-vdW": [1.26, 1.39, -2.2, 0.4, 2.3], "RPBE": [1.32, 1.41, -2.5, 0.2, 2.1], "bonds_at_the_saddle": "C–H 1.23 Å", "log10_prefactor": 12.6}, {"step": "CH2CH* + H* → C2H4*", "times": "5", "rev-vdW-DF2": [0.65, 0.96, 3.0, 4.8, 6.0], "r²SCAN+rVV10": [0.75, 1.08, 1.7, 3.7, 5.2], "optB88-vdW": [0.61, 0.95, 3.1, 4.8, 6.1], "RPBE": [0.62, 0.96, 2.9, 4.7, 6.0], "bonds_at_the_saddle": "C–H 1.65 Å", "log10_prefactor": 13.2}, {"step": "C2H4* → C2H4(g)", "times": "5", "rev-vdW-DF2": [1.88, 1.88, -3.1, 0.4, 2.8], "r²SCAN+rVV10": [2.23, 2.23, -6.9, -2.7, 0.2], "optB88-vdW": [1.7, 1.7, -1.3, 1.9, 4.1], "RPBE": [1.05, 1.05, 5.6, 7.6, 9.0], "log10_prefactor": 16.9}]}]}, "competing_reactions": {"fastest_steps_of_each_reactant_and_ligand": {"WH2Cp2*": [{"step": "WH2Cp2* → WHCp2* + H*", "values": "as above"}, {"step": "WH2Cp2* → WH2(Cp)* + (Cp)*", "rev-vdW-DF2": [-0.29, 0.46, 8.0, 8.8, 9.4], "r²SCAN+rVV10": [-0.49, 0.41, 8.6, 9.4, 9.8], "optB88-vdW": [-0.3, 0.52, 7.5, 8.4, 9.0], "RPBE": [-0.63, 0.4, 8.7, 9.4, 9.9], "bonds_at_the_saddle": "W–C 2.75 Å", "log10_prefactor": 12.9}, {"step": "WH2Cp2* → WH2(cyclo[CCHCHCHCH])(Cp)* + H*", "rev-vdW-DF2": [-0.81, 0.75, 6.8, 8.0, 8.8], "r²SCAN+rVV10": [-0.9, 0.83, 6.0, 7.3, 8.3], "optB88-vdW": [-0.81, 0.79, 6.4, 7.7, 8.6], "RPBE": [-0.84, 0.8, 6.3, 7.6, 8.5], "bonds_at_the_saddle": "C–H 1.69 Å", "log10_prefactor": 14.6}, {"step": "WH2Cp2* → WH2Cp2(g)", "rev-vdW-DF2": [5.02, 5.02, -36.2, -26.7, -20.1], "r²SCAN+rVV10": [5.53, 5.53, -41.6, -31.2, -24.0], "optB88-vdW": [4.8, 4.8, -33.9, -24.9, -18.5], "RPBE": [2.82, 2.82, -12.7, -7.4, -3.7], "log10_prefactor": 17.4}], "H2*": [{"step": "H2* → 2 H*", "values": "as above"}, {"step": "H2* → H2(g)", "values": "as above"}], "(Cp)*": [{"step": "(Cp)* → CHCHCHCHCH*", "values": "as above"}, {"step": "(Cp)* → cyclo[CCHCHCHCH]* + H*", "rev-vdW-DF2": [-0.29, 0.91, 5.3, 6.8, 7.8], "r²SCAN+rVV10": [-0.45, 0.95, 4.9, 6.5, 7.5], "optB88-vdW": [-0.25, 0.95, 4.9, 6.5, 7.5], "RPBE": [-0.27, 0.94, 5.1, 6.6, 7.6], "bonds_at_the_saddle": "C–H 1.63 Å", "log10_prefactor": 14.8}]}, "the_precursor_alone": {"about": "One dose and purge of the precursor on the clean face at 400 °C, in rev-vdW-DF2's simulation.", "gases_given_off_less_taken_up_per_nm2": {"H2(g)": 8.4, "WH2Cp2(g)": -1.6, "C2H2(g)": 0.051}, "left_on_each_nm2": {"C2*": 4.7, "CCHCC*": 1.3, "CHCCHCHC*": 0.13}, "one_of_its_routes": "WH2Cp2(g) → W(s) + 2 CCHCC* + 5 H2(g) + C2*", "steps": [{"step": "WH2Cp2(g) → WH2Cp2*", "values": "as above"}, {"step": "WH2Cp2* → WHCp2* + H*", "values": "as above"}, {"step": "WHCp2* → WCp2* + H*", "values": "as above"}, {"step": "WCp2* → W(cyclo[CCHCHCHCH])(Cp)* + H*", "values": "as above"}, {"step": "W(cyclo[CCHCHCHCH])(Cp)* → W(Cp)* + cyclo[CCHCHCHCH]*", "values": "as above"}, {"step": "W(Cp)* → W* + (Cp)*", "values": "as above"}, {"step": "(Cp)* → CHCHCHCHCH*", "values": "as above"}, {"step": "cyclo[CCHCHCHCH]* → CHCHCHCHC*", "values": "as above"}, {"step": "CHCHCHCHCH* → CHCHCHCHC* + H*", "values": "as above"}, {"step": "CHCHCHCHC* → CHCCHCHC* + H*", "times": "2", "values": "as above"}, {"step": "CHCCHCHC* → CCHCHC* + CH*", "times": "2", "values": "as above"}, {"step": "CCHCHC* → CCHCC* + H*", "times": "2", "values": "as above"}, {"step": "CH* → C* + H*", "times": "2", "rev-vdW-DF2": [0.11, 1.28, 0.6, 2.8, 4.4], "r²SCAN+rVV10": [0.01, 1.27, 0.7, 2.9, 4.4], "optB88-vdW": [0.17, 1.33, 0.1, 2.3, 4.0], "RPBE": [0.25, 1.32, 0.2, 2.5, 4.1], "bonds_at_the_saddle": "C–H 1.58 Å", "log10_prefactor": 14.1}, {"step": "2 C* → C2*", "rev-vdW-DF2": [-0.17, 1.71, -4.8, -1.7, 0.5], "r²SCAN+rVV10": [-0.07, 1.87, -6.5, -3.1, -0.7], "optB88-vdW": [-0.24, 1.65, -4.1, -1.1, 1.0], "RPBE": [-0.37, 1.5, -2.5, 0.2, 2.2], "bonds_at_the_saddle": "C–C 2.04 Å", "log10_prefactor": 13.4}, {"step": "2 H* → H2*", "times": "5", "values": "as above"}, {"step": "H2* → H2(g)", "times": "5", "values": "as above"}, {"step": "W* → W(s)", "values": "as above"}]}, "by_thermodynamics": {"about": "Each reactant's most favourable overall reaction by itself or with the film, whatever its rate, among the calculated solids and this network's gases, by rev-vdW-DF2's free energy at 300 °C.", "WH2Cp2": {"reaction": "9 W(s) + WH2Cp2(g) → 10 WC(s) + 6 H2(g)", "electronic energy, and free energy at 200, 300 and 400 °C with each gas at 1 bar, in eV": {"rev-vdW-DF2": [-6.65, -10.3, -10.79, -11.28], "r²SCAN+rVV10": [-6.09, -9.73, -10.22, -10.72], "optB88-vdW": [-6.27, -9.92, -10.41, -10.9], "RPBE": [-3.11, -6.76, -7.25, -7.74]}, "agreement": "The functionals agree on the sign at 300 °C, where they differ by up to 3.54 eV, or 37% of its mean size."}, "H2": "none"}, "decomposition_in_the_gas": {"method": "Single points in Gaussian bases in our DFT code, on PBE0-D3(BJ) structures, for the single steps that a search with the learned potential OrbMol-v2 found likeliest. Saddles have transition-state theory's rates, and bonds that break without one a ceiling, from rejoining at every collision. The rates are for 10 Pa of the vapour in 100 Pa of N2, and are forward ones alone, so less is lost where the products rejoin. Surfaces, chains and routes of several steps aren't counted, and can be far faster. Against 5 measured rates of silanes' and aluminium alkyls' eliminations at high pressure, the rates were off by a mean factor of 18.1 in ωB97M-V, 19.8 in PBE0-D3(BJ) and 86.0 in r²SCAN-D4. As free-energy barriers, in ωB97M-V, 8 differences between them of over 0.2 eV (0.68 on average) were 29% off, and 100% had the right sign. So ωB97M-V missed our pass mark (tenfold, with differences under 50% off and 85% right in sign). No transition metal's rate was checked, nor the slowing at low pressure. These rates aren't in the simulation.", "WH2Cp2": {"fastest_at_400_°C": "WH2Cp2 → WCp2 + H2", "doubts": ["Some of these results are doubtful; see the notes after them."], "log10 of a ceiling on the calculated channels' forward rate per second at 200, 300 and 400 °C": {"ωB97M-V": [0.0, 3.2, 5.3], "PBE0-D3(BJ)": [-0.8, 2.5, 4.8], "r²SCAN-D4": [-0.6, 2.7, 5.0], "ωB97M(2)": [-3.0, 0.8, 3.4], "CCSD(T)": [-1.4, 2.0, 4.4]}, "notes_on_the_results": {"doubts": ["The fastest channel, WH2Cp2 → WCp2 + H2, needs a change of spin, so its real rate may be lower by many powers of ten."]}}, "H2": {"fastest_at_400_°C": "H2 → 2 H", "log10 of a ceiling on the calculated channels' forward rate per second at 200, 300 and 400 °C": {"ωB97M-V": [-39.8, -31.6, -25.8], "PBE0-D3(BJ)": [-38.0, -30.1, -24.5], "r²SCAN-D4": [-39.4, -31.3, -25.6], "ωB97M(2)": [-39.8, -31.6, -25.8], "CCSD(T)": [-40.2, -31.9, -26.1]}}}}, "simulated_growth": {"about": "Simulated every 25 °C. Growth is the metal's atoms a nm² in the last cycle, and counts from 0.15. It's unlimited, as in chemical vapour deposition, if it's over 30 or if a dose of the precursor by itself still deposits over a quarter as much after 200 to 1,900 s of it, on the shared steps, which lack any traps or routes that this cycle's add. That deposit may then still be changing, by tenfold or more. What one reactant deposits otherwise is named at about that share, and etching is a net loss of the metal. Such rates assume an endless supply of gas. Self-limited growth needn't be saturated, since the cycle may clear the residues that stop a reactant by itself. A window is where growth is self-limited, the metal's share of the deposit is within 9 at.% of the film's, the precursor doesn't go on depositing with its residues, and no foreign solid is named. One is named only if it's favoured at the end of every dose (in unlimited growth, of the precursor's), among the elements and the incomplete set of compounds, nearly all binary, that were calculated. The face also has to hold over one atom a nm² of each of its foreign elements, even if only in whole ligands, so a solid may be favoured within a window too. Of several, the one that gains most for each of its atoms is named, though another may be more stable. All four functionals put every checked deposition from a halide, a carbonyl or RuO4 too far uphill, by about half of its enthalpy's mean size, so a lack of growth, or etching, may be false even where they agree.", "doubt": "As the precursor lands, a ligand already lets go of much of its hold on the metal, so its binding includes that, and its first barriers aren't those of the whole molecule. Whether a search finds such a form is partly chance, and can make similar precursors' binding differ by over 2 eV. The precursor's carbon has no sink in the model's main runs, so any that stays shuts the face, and limits the growth by assumption. A lack of deposition by the precursor alone, or a window's upper end, is therefore no sign that it's stable. In the other limit, if its carbon can also become graphite with no barrier, which may be too easy, the precursor alone first goes on depositing at 150 °C in rev-vdW-DF2. Only bare C atoms and chains become graphite, so any other fragments can jam the face, and delay that by over 100 K.", "rev-vdW-DF2": {"outcomes": {"50 to 225 °C": "no growth of W, with solid C favoured", "250 to 650 °C": "no growth of W, with solid WC favoured"}, "°C": [100, 150, 200, 250, 300, 350, 400], "W in a cycle": [0, 0, 0, 0, 0, 0, 0], "W from the precursor alone, with no sink for its carbon": [0, 0, 0, 0, 0, 0, 0], "W from the precursor alone, if its residues can form solids, and its carbon graphite, with no barrier": [0, 0.72, 2.1, 7.6, 89, 930, 7000], "C left in broken ligands by its first dose": [18, 18, 18, 17, 17, 16, 15], "at_400_°C_where_the_cycles_give_no_growth": {"left_on_each_nm2": {"C2*": 7.0}, "most_limiting_step": "CH2CH* + H* → C2H4*, in the dose and purge of H2. Its barrier on the bare face is 0.96 eV. Made ten times faster both ways, it raises the growth a few cycles later from 0.00097 to 0.0055, the most of 17 tried that pile up no residue. Over the last 20 of 200 more cycles the mean growth is 0.0055 with that haste, and 0.00097 without."}}, "r²SCAN+rVV10": {"outcomes": {"50 °C": "no growth of W, with solid WC favoured", "75 to 275 °C": "no growth of W, with solid C favoured", "300 to 650 °C": "no growth of W, with solid WC favoured"}, "°C": [100, 150, 200, 250, 300, 350, 400], "W in a cycle": [0, 0, 0, 0, 0, 0, 0], "W from the precursor alone, with no sink for its carbon": [0, 0, 0, 0, 0, 0, 0], "W from the precursor alone, if its residues can form solids, and its carbon graphite, with no barrier": [0, 0.017, 1.6, 3.0, 22, 220, 1900], "C left in broken ligands by its first dose": [15, 18, 18, 18, 17, 16, 16], "at_400_°C_where_the_cycles_give_no_growth": {"left_on_each_nm2": {"C2*": 7.0}, "most_limiting_step": "CH2CH* + H* → C2H4*, in the dose and purge of H2. Its barrier on the bare face is 1.08 eV. Made ten times faster both ways, it raises the growth a few cycles later from 0.00085 to 0.0026, the most of 16 tried that pile up no residue. Over the last 20 of 200 more cycles the mean growth is 0.0026 with that haste, and 0.00085 without."}}, "optB88-vdW": {"outcomes": {"50 to 300 °C": "no growth of W, with solid C favoured", "325 to 650 °C": "no growth of W, with solid WC favoured"}, "°C": [100, 150, 200, 250, 300, 350, 400], "W in a cycle": [0, 0, 0, 0, 0, 0, 0], "W from the precursor alone, with no sink for its carbon": [0, 0, 0, 0, 0, 0, 0], "W from the precursor alone, if its residues can form solids, and its carbon graphite, with no barrier": [0, 0.89, 2.0, 6.6, 82, 880, 6200], "C left in broken ligands by its first dose": [18, 18, 18, 17, 17, 16, 16], "at_400_°C_where_the_cycles_give_no_growth": {"left_on_each_nm2": {"C2*": 7.0}, "most_limiting_step": "CH2CH* + H* → C2H4*, in the dose and purge of H2. Its barrier on the bare face is 0.95 eV. Made ten times faster both ways, it raises the growth a few cycles later from 0.00053 to 0.0041, the most of 20 tried that pile up no residue. Over the last 20 of 200 more cycles the mean growth is 0.0041 with that haste, and 0.00053 without."}}, "RPBE": {"outcomes": {"50 to 225 °C": "no growth of W, with solid C favoured", "250 to 350 °C": "no growth of W, with solid WC favoured", "375 to 400 °C": "no growth of W, with solid C favoured", "425 to 525 °C": "no growth of W, with solid WC favoured", "550 to 650 °C": "self-limited growth, with solid WC favoured"}, "°C": [100, 150, 200, 250, 300, 350, 400], "W in a cycle": [0, 0, 0, 0, 0, 0, 0.0056], "W from the precursor alone, with no sink for its carbon": [0, 0, 0, 0, 0, 0, 0], "W from the precursor alone, if its residues can form solids, and its carbon graphite, with no barrier": [0.15, 2.3, 26, 450, 5000, 37000, 100000], "C left in broken ligands by its first dose": [18, 18, 17, 16, 15, 14, 14], "at_400_°C_where_the_cycles_give_no_growth": {"left_on_each_nm2": {"C2*": 7.0, "C*": 0.051}, "most_limiting_step": "C2H2* → C2H2(g), in the dose and purge of H2. Its barrier on the bare face is 3.84 eV. Made ten times faster both ways, it raises the growth a few cycles later from 0.0056 to 0.04, the most of 20 tried that pile up no residue. Over the last 20 of 200 more cycles the mean growth is 0.04 with that haste, and 0.0056 without."}}, "rev-vdW-DF2, if every adsorbate crowds every other": {"50 to 75 °C": "no growth of W, with solid WC favoured", "100 to 300 °C": "no growth of W, with solid C favoured", "325 to 650 °C": "no growth of W, with solid WC favoured"}}, "one_simulated_cycle": {"about": "Cycle 21 of rev-vdW-DF2's simulation at 400 °C, on each nm². Only the largest amounts are given.", "doses": [{"dose": "WH2Cp2", "gases_given_off_less_taken_up": {"H2(g)": 0.0058}, "left_after_its_purge": {"C2*": 7.0}}, {"dose": "H2", "gases_given_off_less_taken_up": {"H2(g)": -0.0098}, "left_after_its_purge": {"C2*": 7.0}}]}, "simulated_window_up_to_400_°C": {"rev-vdW-DF2": "none", "r²SCAN+rVV10": "none", "optB88-vdW": "none", "RPBE": "none", "agreement": "No functional has one.", "rev-vdW-DF2, if every adsorbate crowds every other": "none", "rev-vdW-DF2, if the steps whose tops weren't found have no barrier": "none"}}